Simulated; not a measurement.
{"formula": "V2O3", "space_group": "R-3c", "property": "relaxed structure and ground state", "method": {"name": "LAK", "program": "VASP 6.6.1", "in_general": "The crystal is relaxed with density functional theory in VASP, a plane-wave PAW code, using LAK, a meta-GGA functional, with spin. DFT starts from a learned potential's guess (PET-MAD or PET-OMat) where that lies near the starting structure, and from the starting structure too where the guess goes far. A few collinear magnetic orders are tried wherever a moment survives, and the relaxation keeps the starting symmetry unless such an order lowers it. All this is at 0 K, for perfectly ordered crystals, without zero-point energy, spin–orbit coupling, a Hubbard U or long-range dispersion forces. VASP gives the energies, forces and stresses, and our own optimiser moves the atoms and the cell, with the stress corrected for the finite cutoff."}, "caution": "Some of these results are doubtful; see the notes after them.", "structure": {"cell": {"a": 5.061, "c": 14.007}, "sites": [["V", "12c", 0, 0, 0.1511], ["O", "18e", 0.3074, 0, 0.25]], "relaxed_in": "LAK", "starting_structure": "a measured one from the Crystallography Open Database", "before_relaxation": {"space_group": "R-3c", "cell": {"a": 4.942, "c": 14.016}, "sites": [["V", "12c", 0, 0, 0.1533], ["O", "18e", 0.3198, 0, 0.25]]}}, "values": {"volume_Å3_per_atom": 10.36, "density_g_per_cm3": 4.81, "formation_energy_eV_per_atom": -2.733, "band_gap_eV": 0.42, "least_direct_gap_eV": 0.54, "magnetic_order": "antiferromagnetic", "net_spin_moment_μB_per_formula_unit": 0.0, "largest_atomic_spin_moment_μB": 1.45}, "measured": ["Measured at an unlisted temperature: a = 4.942 Å and c = 14.016 Å (Rozier et al., Zeitschrift für anorganische und allgemeine Chemie 628, 1236, 2002; COD 1532124). The relaxed volume is 4.8% larger. In the measured cell, the relaxed fractional coordinates put every atom within 0.07 Å of its measured place."], "notes_on_the_results": {"notes": ["Relaxed V₂O₃: space group R-3c, 10 atoms in the primitive cell, 10.36 Å³ per atom, 4.81 g/cm³", "Neighbours: V has 6 O (3 at 2.00 and 3 at 2.08 Å) [VO₆ octahedron, angles 81 to 99°]. O has 4 V (2 at 2.00 and 2 at 2.08 Å). The shortest V–V distance is 2.77 Å.", "Formation energy: −2.733 eV per atom, from bcc V (space group Im-3m, antiferromagnetic in LAK, unlike the real metal) and O₂ molecules.", "Magnetism: undecided, since the states that were compared may fill their orbitals differently. The results here are for the one that ends lowest, which is antiferromagnetic, with no net moment. Spins are parallel out to 2.77 Å, and opposed in 2/3 of the V–V pairs at 2.95 Å and in 2/3 at 3.48 Å. The spins form alternating (110) layers, 2.5 Å apart. The moments within atomic spheres, whose radii are about 0.4 of each atom's shortest bond and so grow with it, are V ±1.45 μB.", "This is the lowest state found from 13 collinear starts. On the structure relaxed from parallel spins, rougher runs with fewer k-points give the states these energies in meV per V, by the share of V–V pairs that are opposed: parallel, 0; none at 2.79 Å, 1/3 at 2.95 Å and 1/3 at 3.74 Å, +9.9; all at 2.79 Å, 1/3 at 2.95 Å and 2/3 at 3.74 Å, +10.8; this order (none at 2.79 Å, 2/3 at 2.95 Å and 2/3 at 3.74 Å), +12.8. With each relaxed and with the full k-points, this state lies 25 meV per V below parallel spins. The list leaves out further states, from +14.9 up. In the list, the states at 0, +9.9 and +10.8 are metals.", "This order drops a symmetry axis through the V ions, whose partly filled d level can then take a filling of its orbitals that parallel spins may have missed. So its difference from parallel spins may not be a coupling of the spins and isn't counted as one, and the order is in doubt.", "This order strains the crystal by up to 2.4% and shifts atoms by up to 0.07 Å, which is averaged out in the structure above. Before that averaging, V has 6 O at 1.95 to 2.14 Å.", "Band gap (LAK): 0.42 eV, indirect. The least direct gap is 0.54 eV. That is in the zone of the magnetic cell, which is twice as large as the crystal's primitive cell and folds its bands."], "on_the_method": {"caveats": ["This order drops a symmetry axis through the V ions, whose partly filled d level can then take a filling of its orbitals that parallel spins may have missed. So its difference from parallel spins may not be a coupling of the spins and isn't counted as one, and the order is in doubt."]}}, "run_times": {"this_calculation": ["VASP, LAK single point, 11 runs (light settings): from 77 s (10 atoms, 5×5×5 k-mesh) to 40 min (20 atoms, 75 k-points, spin-polarised) on 4 vCPUs (Intel Xeon), summing to 74 min.", "VASP, LAK single point, 8 runs (spin-polarised): from 3.5 min (10 atoms, 448 k-points) to 21 min (20 atoms, 100 k-points, light settings) on 16 vCPUs, summing to 77 min.", "The learned potential PET-OMat, finite-difference Hessian to precondition DFT's relaxation, 3 runs: from 9 s (10 atoms) to 11 s (20 atoms) on 4 vCPUs (AMD EPYC), summing to 31 s.", "VASP, LAK relaxation, 3 runs (spin-polarised): from 8.4 min (10 atoms, 6×6×6 k-mesh, 4 steps) to 61 min (20 atoms, 96 k-points, 5 steps) on 16 vCPUs (AMD EPYC), summing to 1.8 h.", "VASP, LAK single point with band energies (20 atoms, 96 k-points, bands at 257 k-points, spin-polarised): 36 min on 16 vCPUs (AMD EPYC).", "Together these used 64 vCPU-hours."]}}